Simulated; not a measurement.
{"formula": "Rh3Pt5", "space_group": "P4/mmm", "property": "orbital make-up of the electronic states", "method": {"name": "r²SCAN, with Löwdin's projections of the states", "program": "our DFT code", "known_error": "In our tests on 61 crystals, our DFT code and VASP agreed within 0.05 eV on a centre and 1 point on a share nine times in ten, but another choice of orbitals often changes a share by 10 to 60% of itself, and typically moves a centre by 0.1 eV, or by 0.3 for an early metal's d and 0.7 for a metal's p."}, "notes": ["Our DFT code projects the states on free atoms' orbitals, made orthogonal by Löwdin's method, and our own script averages over energy, so counts and shares are approximate.", "A shell's centre is the mean energy of the middle 80% of its filled states, over all its element's atoms, and its marks are the means around their 10% and 90% points. Its count includes its share of the bonds, so a formally empty shell has one too.", "Energies are from the Fermi level, and states are counted down to −12 eV. A shell may have gaps between its marks, so its centre is a mean and needn't be a level. Weight in a distant band can pull a mark far out, and the centre too.", "Densities of states are of both spins, and are converged to about 5%, except beside narrow peaks and in dips. Those at the Fermi level are averaged over about 0.1 eV, so beside a steep edge they take in its tail.", "The rest of the states lies in shells that aren't named, such as most elements' outer s, or in no orbital, as between the atoms. Most metals' empty p shells aren't projected on, so their neighbours' counts and shares take in part of that weight.", "These states are calculated without spin–orbit coupling, which would split Pt 5d.", "The remaining notes are on the crystal's structure and ground state.", "The magnetic orders were compared without spin–orbit coupling, which is strong on Rh, and can change which is lowest.", "r²SCAN can give a metal moments that are too large, or that the real one lacks, and can choose the wrong order."], "caution": "The crystal's structure or ground state is in some doubt; see the notes after the results.", "structure": {"cell": {"a": 2.747, "c": 15.691}, "sites": [["Rh", "1a", 0, 0, 0], ["Rh", "2h", 0.5, 0.5, 0.3768], ["Pt", "1b", 0, 0, 0.5], ["Pt", "2g", 0, 0, 0.2541], ["Pt", "2h", 0.5, 0.5, 0.123]], "relaxed_in": "r²SCAN", "starting_structure": "a calculated one from the Alexandria database"}, "values": {"filled_shells": {"Rh 4d": {"electrons_per_atom": 8.1, "centre_eV": -2.9, "lower_mark_eV": -5.7, "upper_mark_eV": -0.5}, "Pt 5d": {"electrons_per_atom": 8.9, "centre_eV": -3.62, "lower_mark_eV": -6.1, "upper_mark_eV": -0.9}}, "states_at_the_fermi_level_per_eV_per_atom": 1.24, "mean_states_per_eV_per_atom_in_ranges_from_the_fermi_level": {"−1.5 to 0 eV": 1.24, "−0.3 to 0 eV": 1.35, "0 to 0.3 eV": 1.24, "0 to 1.5 eV": 0.76}, "shares_at_the_fermi_level_percent": {"Pt 5d": 50, "Rh 4d": 45, "the rest": 4}, "states_at_the_fermi_level_per_eV_per_atom_of_its_element": {"Rh 4d": 1.49, "Pt 5d": 1.0}}, "ground_state": {"method": "r²SCAN", "program": "our DFT code", "energy_above_hull_meV_per_atom": 4, "magnetic_order": "ferrimagnetic", "kind_of_order_is_decided_in_this_method": false}, "notes_on_the_results": {"notes": ["Within 1.5 eV of the Fermi level the density of states, per eV and atom and averaged over about 0.1 eV, is highest (1.41) at −0.25 eV. Within 1.5 eV of the Fermi level it is lowest (0.26) at +1.45 eV.", "The remaining notes are on the crystal's structure and ground state.", "The magnetic order is undecided, since the lowest states are too close to rank with confidence."]}, "run_times": {"this_property": ["Our DFT code, r²SCAN single point with density of states, 2 runs (8 atoms, 2,880-point k-mesh for the density of states, spin-polarised): 71 s (507 k-points) and 95 s (1,444 k-points) on 16 vCPUs (AMD EPYC)."]}}